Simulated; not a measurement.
{"formula": "Ca2Pt3Zn", "space_group": "R-3m", "property": "optical response and colour of a metal", "method": {"name": "r²SCAN", "program": "dft", "known_error": "In our tests on 21 metals, its reflectance near 633 nm missed the measured one by 4 percentage points in the median, but by 19 to 28 in copper, TiN and AuAl₂, and in an earlier test by 38 in VN."}, "notes": ["The spectrum is that of independent particles, without local fields or spin–orbit coupling. The free electrons' damping isn't calculated, but taken as 0.1 eV. The transitions between bands are smeared by 0.1 eV, and their lifetimes, which would smooth peaks and dips, are left out.", "A reflectance is a flat surface's at normal incidence, and the colour is that of its mirror reflection in daylight. They and ε are means over polarisations. The film is free-standing and has that mean ε, and the sunlight is AM1.5G. The sphere is far smaller than the wavelength, and a value for a range is a mean over photon energy. The dip is the lowest clear local minimum from 390 to 750 nm, and its place is only rough.", "The lowest plasmon is taken as the first energy at which ε₁ rises through zero with an ε₂ under 2, or under 5 if that zero is sharp. The strongest peak of energy loss can lie far higher. Over 8 eV ε₁ often grazes zero, so the plasmon can be many eV wide, and another zero could have counted. Its energy hasn't been tested against measurement."], "values": {"unscreened_plasma_energy_of_free_electrons_eV": 3.97, "least_unscreened_plasma_energy_over_polarisations_eV": 3.62, "polarisation_of_plasmon_and_onset": "along c", "lowest_plasmon_eV": 9.35, "interband_onset_eV": null, "reflectance_percent": {"450 nm": 51, "550 nm": 52, "633 nm": 53, "650 nm": 55}, "permittivity_at_633_nm": {"ε1": -0.16, "ε2": 17}, "dip_in_reflectance": {"wavelength_nm": 510, "reflectance_percent": 47}, "interband_ε2": {"0.5 eV": 35, "0.75 eV": 66, "1 eV": 34, "1.25 eV": 30, "1.5 eV": 22, "2 eV": 18, "3 eV": 13, "5 eV": 4.6}, "plasmonic_quality_−ε1/ε2_at_633_nm": 0.01, "colour_CIELAB": {"L*": 77, "a*": 3, "b*": 1, "C*": 3}, "sunlight_absorbed_by_an_opaque_piece_percent": 40, "daylight_through_a_10_nm_film_percent": 26, "width_of_hyperbolic_range_eV": 0.0, "absorption_of_a_small_sphere_in_water_um2_per_um3": {"400 to 700 nm": 18, "700 to 1350 nm": 5.2}, "mean_interband_ε2_from_800_to_2500_nm": 40}, "structure": {"cell": {"a": 5.56, "c": 12.343}, "sites": [["Ca", "6c", 0, 0, 0.3746], ["Pt", "9d", 0.5, 0, 0.5], ["Zn", "3a", 0, 0, 0]], "relaxed_in": "r²SCAN", "starting_structure": "a calculated one from the Alexandria database"}, "ground_state": {"method": "r²SCAN", "program": "dft", "energy_above_hull_meV_per_atom": 0, "magnetic_order": "none"}, "notes_on_the_results": {"notes": ["The free electrons' plasma energy is 3.97 eV (3.6 across c and 4.6 along c). The plasmon is given for light polarised along c, where the crystal conducts best. That polarisation's ε₁ first rises through zero at 0.51 eV, but with an ε₂ of 84 that is too damped to count as a plasmon. The lowest zero that is sharp, or has little loss, is the plasmon at 9.35 eV.", "Up to 8 eV, the mean ε₂ of the transitions between bands has local peaks of 66 at 0.7 eV and 6.1 at 5.6 eV. For light polarised along c, the ε₂ of the transitions between bands is already over 1 at 0.3 eV, the lowest energy that is looked at, so no onset is given. A clear window, in which it stays under 1 just above the plasmon, is looked for only where the plasmon lies under 5 eV.", "At 633 nm, by axis, ε is 1.6 + 22i across c and −3.7 + 6.6i along c. Depending on the polarisation, it reflects 54% across c and 51% along c, a contrast of 4 points by the unrounded values.", "Between 0.5 and 5 eV, a small sphere of it in water absorbs with its most prominent peak at 4.56 eV, where its cross-section for each volume is 80 μm² per μm³ and ε is −1.5 + 4.8i for the polarisation that absorbs most. The sphere's plasmon needs ε₁ near −3.5 and a small ε₂.", "From 6.32 eV to 7.96 eV, ε₁ is negative for one polarisation and positive for another, and that is the widest of several such stretches. But to count as hyperbolic it has to be larger in size than ε₂ in both, and no such range is 0.05 eV wide. Within that stretch it comes nearest at 7.10 eV, where ε is 0.88 + 4.1i across c and −1.0 + 4.8i along c."]}, "run_times": {"this_property": ["r²SCAN single point with independent-particle optics (6 atoms, 676 k-points, 338-point k-mesh for the optics, 102 bands, k·p interpolation between the k-points): 61 s on 4 vCPUs (AMD EPYC)."]}}